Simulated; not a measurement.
{"formula": "TlAg2AlF6", "space_group": "R-3", "property": "orbital make-up of the electronic states", "method": {"name": "r²SCAN, with Löwdin's projections of the states", "program": "our DFT code", "known_error": "In our tests on 61 crystals, our DFT code and VASP agreed within 0.05 eV on a centre and 1 point on a share nine times in ten, but another choice of orbitals often changes a share by 10 to 60% of itself, and typically moves a centre by 0.1 eV, or by 0.3 for an early metal's d and 0.7 for a metal's p."}, "notes": ["Our DFT code projects the states on free atoms' orbitals, made orthogonal by Löwdin's method, and our own script averages over energy, so counts and shares are approximate.", "A shell's centre is the mean energy of the middle 80% of its filled states, over all its element's atoms, and its marks are the means around their 10% and 90% points. Its count includes its share of the bonds, so a formally empty shell has one too.", "What a shell has below the lowest energy that is counted, as in the 2s bands of N, O and F, is left out, so its count can be short.", "Energies are from the valence-band top, and states are counted down to −12 eV, or −17 for Tl 6s. A shell may have gaps between its marks, so its centre is a mean and needn't be a level. Weight in a distant band can pull a mark far out, and the centre too.", "The shares of the highest filled and the lowest empty state are means over any states that are degenerate with them. Those within 0.3 eV can differ, since a flatter band nearby can outweigh that state.", "The rest of the states lies in shells that aren't named, such as most elements' outer s, or in no orbital, as between the atoms. Most metals' empty p shells aren't projected on, so their neighbours' counts and shares take in part of that weight.", "These states are calculated without spin–orbit coupling, which would split Tl 6p.", "The remaining notes are on the crystal's structure and ground state.", "r²SCAN puts Cu's and Ag's filled d levels too high, so such a compound's gap is typically 1 to 2 eV too narrow, and can close.", "With spin–orbit coupling a gap in r²SCAN is usually too narrow, so it needn't be nearer the real one than the gap without."], "values": {"filled_shells": {"Tl 6s": {"electrons_per_atom": 1.9, "centre_eV": -2.27, "lower_mark_eV": -5.3, "upper_mark_eV": -0.2}, "Tl 6p": {"electrons_per_atom": 0.5, "centre_eV": -3.53, "lower_mark_eV": -5.1, "upper_mark_eV": -1.1}, "Ag 4d": {"electrons_per_atom": 9.9, "centre_eV": -0.59, "lower_mark_eV": -2.3, "upper_mark_eV": -0.2}, "Al 3p": {"electrons_per_atom": 0.5, "centre_eV": -4.57, "lower_mark_eV": -5.1, "upper_mark_eV": -2.3}, "F 2p": {"electrons_per_atom": 5.7, "centre_eV": -3.49, "lower_mark_eV": -5.2, "upper_mark_eV": -1.5}}, "shares_within_0.3_eV_of_the_valence_band_top_percent": {"Ag 4d": 77, "F 2p": 18, "Tl 6s": 4, "the rest": 1}, "shares_within_0.3_eV_of_the_conduction_band_bottom_percent": {"Tl 6p": 55, "F 2p": 10, "Ag 4d": 1, "Tl 6s": 1, "the rest": 33}, "shares_of_the_highest_filled_state_percent": {"Ag 4d": 49, "Tl 6s": 26, "F 2p": 23, "the rest": 2}, "shares_of_the_lowest_empty_state_percent": {"Tl 6p": 58, "F 2p": 9, "the rest": 33}}, "structure": {"cell": {"a": 6.129, "c": 13.572}, "sites": [["Tl", "3a", 0, 0, 0], ["Ag", "6c", 0, 0, 0.2551], ["Al", "3b", 0, 0, 0.5], ["F", "18f", 0.0113, 0.247, 0.423]], "relaxed_in": "r²SCAN", "starting_structure": "a calculated one from the Alexandria database"}, "ground_state": {"method": "r²SCAN", "program": "our DFT code", "energy_above_hull_meV_per_atom": 27, "magnetic_order": "none"}, "run_times": {"this_property": ["Our DFT code, r²SCAN single point with density of states (10 atoms, 5×5×5 k-mesh, 11×11×11 k-mesh for the density of states): 9 s on 16 vCPUs (Intel Xeon)."]}}